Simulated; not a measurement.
{"formula": "Cu2HgSiSe4", "space_group": "Pmn2_1", "property": "band gap", "method": {"name": "HSE06, without phonons or spin–orbit coupling, but for the values that name the coupling", "program": "dft", "known_error": "In our tests on 80 compounds of Cu or Ag, HSE06 missed the measured gap by 0.35 eV on average, and was usually too narrow."}, "notes": ["The change that spin–orbit coupling makes to the gap is from HSE06 made self-consistent with it."], "values": {"band_gap_eV": 1.05, "gap_type": "direct", "valence_top_at": "Γ", "conduction_bottom_at": "Γ", "least_direct_gap_eV": 1.05, "band_gap_with_spin_orbit_eV": 0.99, "least_direct_gap_with_spin_orbit_eV": 0.99}, "structure": {"cell": {"a": 8.035, "b": 6.81, "c": 6.589}, "sites": [["Cu", "4b", 0.2517, 0.1738, 0], ["Hg", "2a", 0, 0.6493, 0.002], ["Si", "2a", 0, 0.3214, 0.4939], ["Se", "2a", 0, 0.2886, 0.8426], ["Se", "2a", 0, 0.6492, 0.4066], ["Se", "4b", 0.2268, 0.1574, 0.3642]], "relaxed_in": "r²SCAN", "starting_structure": "a calculated one from the Materials Project"}, "ground_state": {"method": "r²SCAN", "program": "dft", "energy_above_hull_meV_per_atom": 0, "band_gap_eV": 0.3, "band_gap_with_spin_orbit_eV": 0.28, "magnetic_order": "none"}, "notes_on_the_results": {"notes": ["The coupling changes the ground state's gap, and its direct gaps on average, by so little that the bands are taken not to be inverted by it."]}, "run_times": {"this_property": ["HSE06 single point with band energies, 2 runs (16 atoms, bands at 1 k-point): 41 s (3×3×3 k-mesh) and 61 s (54 k-points) on 16 vCPUs (AMD EPYC).", "HSE06+SOC single point (16 atoms, 3×3×3 k-mesh): 2.4 min on 32 vCPUs (AMD EPYC).", "HSE06+SOC single point with band energies (16 atoms, 3×3×3 k-mesh, bands at 7 k-points): 20 min on 16 vCPUs (AMD EPYC).", "Together these used 7.1 vCPU-hours."]}}